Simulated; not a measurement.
{"material": "amorphous Mg₀.₅Si₀.₅O₁.₂₉N₀.₁₄ on GaN", "family": "amorphous insulators on GaN and silicon carbide", "design": {"channel": "GaN", "host": "Mg", "guest": "Si", "share": 0.5, "nitrogen": 0.1}, "what": "one cell of amorphous Mg₀.₅Si₀.₅O₁.₂₉N₀.₁₄", "formula": "Mg26N8O66Si26", "method": "Quenched from the melt with the learned potential PET-MAD, which also gave the vibrations, and relaxed with its cell in r²SCAN (our DFT code). The gap with vibrations is from one snapshot, so its difference from the gap at rest is noisy. A gap is at Γ. It passes over one filled level for every 20 anions, and up to as many empty ones that are spread over fewer than ten atoms. The optical permittivity is from r²SCAN in VASP.", "check_against_measurements": {"summary": "Barriers for holes were compared with 18 photoemission values from three groups, mostly of simple oxides on GaN. A change of insulator within one group's values was 0.63 eV off, against 1.03 eV for predicting no change, but among the metal oxides alone it was hardly better than predicting no change. Barriers for electrons failed the same check (1.6 eV off, no better than no change), and oxynitrides, the interface's own dipole and the other properties are unchecked.", "properties": {"barrier for holes": {"bar": "missed, with an error in a change of 0.63 eV, where 0.5 was allowed and predicting no change gives 1.03", "least_change_taken_as_resolved": "0.65 eV"}}, "failed": {"barrier for electrons": "an error in a change of 1.63 eV, against a bar of 0.50 and 1.60 for predicting no change"}}, "known_limit": "Against 12 measured cases on GaN and SiC, ten of this method's conduction edges were within about 0.8 eV, as often high as low. MgO's was about 3 eV too low, and that of an oxide of Al and Ti 1.5 eV too high. So a change in the barrier for electrons between insulators was no better than predicting none.", "caveats": ["By our own rule, a cell is partly crystallised if its cations' strongest Bragg peak is over half a perfect crystal's. Glassy ones have 0.15 to 0.4 of it, and some lie between.", "The hybrid's gaps of these glasses can miss those of real films by about 2 eV either way. Silica's is 9.9 eV against a measured 8.9 (Afanas'ev and Stesmans, 2000), and MgO's barriers on GaN are 2.3 eV for holes and 0.1 for electrons, against a measured 1.2 and 2.8 (Supardan and colleagues, 2019)."], "quench_ps": 14.7, "partly_crystallised": false, "density_g_cm3": 2.504, "optical_permittivity_zz": 2.484, "gap_ev": {"r2scan": 3.799, "hse06": 4.755, "dielectric_dependent_pbe0": 6.824, "dielectric_dependent_pbe0_with_vibrations": 6.694}, "cations": {"Mg": {"anions_around": 4.346, "median_bond_angstrom": 2.033}, "Si": {"anions_around": 4.0, "median_bond_angstrom": 1.634}}, "largest_force_left_ev_angstrom": 0.061, "structure_from_learned_potential": {"lattice_angstrom": [[11.882, 0.0, 0.0], [0.0, 11.882, 0.0], [0.0, 0.0, 11.882]], "sites_fractional": [["Mg", 0.3631, 0.0043, 0.3379], ["O", 0.8627, 0.2759, 0.2582], ["O", 0.0327, 0.1415, 0.3721], ["O", 0.6255, 0.1293, 0.8476], ["O", 0.892, 0.1709, 0.7766], ["Mg", 0.1228, 0.8884, 0.4256], ["O", 0.393, 0.406, 0.6095], ["Si", 0.4781, 0.634, 0.4225], ["O", 0.3381, 0.3806, 0.2323], ["Mg", 0.9742, 0.122, 0.9303], ["Si", 0.4954, 0.655, 0.1575], ["O", 0.1898, 0.507, 0.3213], ["O", 0.4294, 0.0162, 0.4932], ["Mg", 0.269, 0.1776, 0.7604], ["O", 0.0279, 0.0941, 0.6009], ["Mg", 0.7616, 0.2591, 0.8141], ["Mg", 0.0029, 0.2056, 0.2199], ["N", 0.8539, 0.6023, 0.7154], ["Mg", 0.5634, 0.3238, 0.5809], ["Mg", 0.7644, 0.22, 0.3845], ["Mg", 0.7574, 0.2065, 0.1482], ["Mg", 0.3873, 0.3893, 0.784], ["N", 0.6615, 0.6603, 0.8531], ["Si", 0.8549, 0.8077, 0.1984], ["Si", 0.626, 0.0535, 0.9633], ["O", 0.1008, 0.1318, 0.7965], ["O", 0.2672, 0.7023, 0.7126], ["Mg", 0.5383, 0.7773, 0.8018], ["Si", 0.4197, 0.2921, 0.2914], ["O", 0.2816, 0.0266, 0.6786], ["Mg", 0.6752, 0.687, 0.0202], ["O", 0.5519, 0.1673, 0.6441], ["O", 0.7503, 0.5344, 0.5226], ["O", 0.8867, 0.7014, 0.4751], ["O", 0.932, 0.4459, 0.0725], ["O", 0.0534, 0.6763, 0.6849], ["O", 0.345, 0.884, 0.0958], ["Si", 0.5437, 0.2175, 0.7717], ["Mg", 0.0906, 0.7854, 0.9335], ["O", 0.9486, 0.9071, 0.1935], ["Si", 0.151, 0.772, 0.6885], ["O", 0.3505, 0.6204, 0.4675], ["O", 0.5394, 0.7774, 0.102], ["Si", 0.984, 0.6049, 0.7781], ["Si", 0.6207, 0.8167, 0.5664], ["N", 0.961, 0.941, 0.9643], ["O", 0.0883, 0.7213, 0.3839], ["O", 0.685, 0.1172, 0.2828], ["O", 0.7257, 0.3636, 0.084], ["O", 0.5197, 0.9672, 0.9867], ["O", 0.3768, 0.1616, 0.2755], ["O", 0.3705, 0.5475, 0.7944], ["Mg", 0.1854, 0.1937, 0.3631], ["Si", 0.0065, 0.1822, 0.7068], ["O", 0.8078, 0.7908, 0.0631], ["O", 0.3938, 0.5987, 0.0893], ["O", 0.9116, 0.6919, 0.2471], ["O", 0.3278, 0.1999, 0.5907], ["O", 0.1324, 0.8781, 0.0844], ["N", 0.6064, 0.3456, 0.7588], ["Si", 0.2052, 0.4191, 0.2178], ["O", 0.7324, 0.9691, 0.9525], ["Si", 0.2372, 0.8416, 0.1658], ["Mg", 0.1263, 0.9854, 0.6942], ["Si", 0.8394, 0.3664, 0.0102], ["O", 0.0338, 0.3091, 0.6625], ["Si", 0.0204, 0.9627, 0.091], ["Si", 0.1223, 0.4045, 0.7108], ["N", 0.7286, 0.7424, 0.6302], ["Mg", 0.8871, 0.4391, 0.244], ["O", 0.241, 0.8895, 0.2923], ["O", 0.2161, 0.3233, 0.4601], ["O", 0.4629, 0.6752, 0.2892], ["O", 0.2319, 0.7042, 0.1752], ["N", 0.2154, 0.6576, 0.9445], ["O", 0.8276, 0.8146, 0.8315], ["O", 0.872, 0.2307, 0.0065], ["Si", 0.6831, 0.4683, 0.4235], ["O", 0.2291, 0.0518, 0.4485], ["Mg", 0.5671, 0.0207, 0.5825], ["Mg", 0.8242, 0.8685, 0.4503], ["Mg", 0.628, 0.4327, 0.1849], ["Si", 0.9712, 0.6548, 0.3688], ["O", 0.8417, 0.133, 0.4931], ["O", 0.6066, 0.5842, 0.1298], ["O", 0.5426, 0.7237, 0.4994], ["Mg", 0.6515, 0.9629, 0.3224], ["Si", 0.8131, 0.6395, 0.578], ["O", 0.0441, 0.0941, 0.103], ["Mg", 0.237, 0.6568, 0.3437], ["O", 0.8096, 0.404, 0.8822], ["O", 0.4088, 0.7554, 0.8805], ["Mg", 0.1094, 0.4487, 0.4498], ["O", 0.0484, 0.4818, 0.8016], ["O", 0.5053, 0.9672, 0.2195], ["O", 0.1596, 0.485, 0.6075], ["Mg", 0.6822, 0.4875, 0.8181], ["Si", 0.3345, 0.3183, 0.5226], ["O", 0.6764, 0.3396, 0.4651], ["Mg", 0.0583, 0.5167, 0.9841], ["O", 0.9669, 0.9463, 0.4495], ["N", 0.6668, 0.9206, 0.4851], ["Si", 0.8363, 0.8812, 0.9498], ["O", 0.9831, 0.6536, 0.9049], ["O", 0.1249, 0.8552, 0.7928], ["Si", 0.4784, 0.9021, 0.1003], ["O", 0.4168, 0.2264, 0.8207], ["Si", 0.9622, 0.0819, 0.4723], ["O", 0.1311, 0.3055, 0.2405], ["Si", 0.2566, 0.6057, 0.0697], ["O", 0.1529, 0.8522, 0.5814], ["Mg", 0.5436, 0.1364, 0.2032], ["O", 0.5526, 0.8726, 0.6725], ["O", 0.5534, 0.5195, 0.4203], ["Si", 0.7637, 0.7095, 0.7691], ["Mg", 0.3126, 0.5608, 0.6241], ["O", 0.9712, 0.5191, 0.3748], ["O", 0.631, 0.1374, 0.0655], ["O", 0.7608, 0.846, 0.2845], ["Si", 0.3185, 0.6652, 0.8439], ["O", 0.2243, 0.3417, 0.7727], ["N", 0.1861, 0.487, 0.0946], ["O", 0.4351, 0.3081, 0.4287], ["O", 0.5397, 0.3035, 0.2313], ["O", 0.7362, 0.4808, 0.3013], ["Si", 0.3176, 0.0645, 0.5539]]}, "structure_after_r2scan": {"lattice_angstrom": [[12.279, -0.005, -0.059], [-0.005, 11.91, 0.084], [-0.059, 0.084, 11.472]], "sites_fractional": [["Mg", 0.3585, 0.0061, 0.3399], ["O", 0.856, 0.2783, 0.2666], ["O", 0.0219, 0.1356, 0.3669], ["O", 0.6237, 0.1245, 0.8367], ["O", 0.897, 0.1757, 0.7782], ["Mg", 0.1113, 0.8868, 0.4162], ["O", 0.386, 0.4064, 0.6084], ["Si", 0.4818, 0.6331, 0.4248], ["O", 0.3205, 0.3611, 0.2208], ["Mg", 0.9751, 0.1234, 0.936], ["Si", 0.4932, 0.6469, 0.1475], ["O", 0.1973, 0.5044, 0.3276], ["O", 0.4209, 0.0103, 0.5012], ["Mg", 0.2709, 0.179, 0.7701], ["O", 0.0302, 0.0984, 0.6017], ["Mg", 0.7624, 0.2619, 0.7846], ["Mg", 0.9904, 0.2117, 0.21], ["N", 0.8607, 0.6079, 0.7178], ["Mg", 0.5511, 0.3314, 0.5707], ["Mg", 0.7615, 0.218, 0.3934], ["Mg", 0.7552, 0.2052, 0.1513], ["Mg", 0.381, 0.3911, 0.7881], ["N", 0.6683, 0.6561, 0.8558], ["Si", 0.8623, 0.8095, 0.2016], ["Si", 0.6303, 0.0511, 0.9578], ["O", 0.1004, 0.1353, 0.8039], ["O", 0.2655, 0.7068, 0.7059], ["Mg", 0.5426, 0.7677, 0.808], ["Si", 0.4136, 0.2862, 0.2801], ["O", 0.2765, 0.0292, 0.6873], ["Mg", 0.6817, 0.6868, 0.0271], ["O", 0.5452, 0.1722, 0.6352], ["O", 0.7589, 0.5295, 0.5232], ["O", 0.8906, 0.6998, 0.4749], ["O", 0.9236, 0.4488, 0.0748], ["O", 0.0569, 0.6789, 0.6823], ["O", 0.3519, 0.886, 0.0948], ["Si", 0.5431, 0.2206, 0.7678], ["Mg", 0.0926, 0.7847, 0.9352], ["O", 0.964, 0.8975, 0.199], ["Si", 0.1514, 0.775, 0.6844], ["O", 0.357, 0.6223, 0.4669], ["O", 0.5372, 0.7709, 0.0946], ["Si", 0.988, 0.6091, 0.7787], ["Si", 0.6225, 0.8172, 0.5666], ["N", 0.9615, 0.9408, 0.965], ["O", 0.0872, 0.7176, 0.3814], ["O", 0.6827, 0.121, 0.2862], ["O", 0.7258, 0.359, 0.0771], ["O", 0.5294, 0.9614, 0.9794], ["O", 0.391, 0.1523, 0.2651], ["O", 0.3663, 0.5501, 0.7934], ["Mg", 0.1651, 0.196, 0.3689], ["Si", 0.0101, 0.1861, 0.7099], ["O", 0.8103, 0.795, 0.0652], ["O", 0.3886, 0.592, 0.0866], ["O", 0.9105, 0.6881, 0.2453], ["O", 0.3298, 0.2, 0.5956], ["O", 0.1405, 0.8819, 0.0799], ["N", 0.6086, 0.3459, 0.7539], ["Si", 0.1983, 0.418, 0.219], ["O", 0.7401, 0.9757, 0.9515], ["Si", 0.2443, 0.8438, 0.1626], ["Mg", 0.1262, 0.989, 0.6951], ["Si", 0.8409, 0.3617, 0.0098], ["O", 0.0376, 0.3131, 0.6639], ["Si", 0.0277, 0.9601, 0.092], ["Si", 0.124, 0.4072, 0.7157], ["N", 0.7305, 0.7393, 0.6248], ["Mg", 0.8802, 0.4398, 0.2503], ["O", 0.2412, 0.892, 0.2927], ["O", 0.2104, 0.3196, 0.4654], ["O", 0.4726, 0.6657, 0.2851], ["O", 0.2394, 0.7068, 0.1772], ["N", 0.2183, 0.6665, 0.9413], ["O", 0.8254, 0.817, 0.8295], ["O", 0.8858, 0.2309, 0.0269], ["Si", 0.6827, 0.4691, 0.4262], ["O", 0.2299, 0.0626, 0.4472], ["Mg", 0.5605, 0.019, 0.5855], ["Mg", 0.8204, 0.8711, 0.4626], ["Mg", 0.628, 0.4275, 0.178], ["Si", 0.9729, 0.6525, 0.3695], ["O", 0.8427, 0.1321, 0.5035], ["O", 0.5989, 0.5753, 0.1157], ["O", 0.5438, 0.7277, 0.4968], ["Mg", 0.656, 0.9631, 0.3191], ["Si", 0.8158, 0.638, 0.5769], ["O", 0.0491, 0.0909, 0.1064], ["Mg", 0.2358, 0.6564, 0.349], ["O", 0.8139, 0.3929, 0.8744], ["O", 0.4106, 0.755, 0.8772], ["Mg", 0.1075, 0.4452, 0.4507], ["O", 0.0496, 0.4849, 0.8053], ["O", 0.5159, 0.9619, 0.2159], ["O", 0.161, 0.488, 0.609], ["Mg", 0.6817, 0.4815, 0.8272], ["Si", 0.3294, 0.3168, 0.5215], ["O", 0.6735, 0.3393, 0.4649], ["Mg", 0.049, 0.5173, 0.9916], ["O", 0.9614, 0.9443, 0.4581], ["N", 0.6655, 0.9255, 0.4874], ["Si", 0.8388, 0.8853, 0.9491], ["O", 0.9872, 0.657, 0.9098], ["O", 0.1245, 0.8562, 0.7917], ["Si", 0.4831, 0.8981, 0.0964], ["O", 0.4212, 0.2307, 0.8224], ["Si", 0.9573, 0.08, 0.4753], ["O", 0.1143, 0.3136, 0.2452], ["Si", 0.2551, 0.6075, 0.0684], ["O", 0.1538, 0.8578, 0.5746], ["Mg", 0.5454, 0.1365, 0.2011], ["O", 0.5592, 0.8675, 0.679], ["O", 0.5565, 0.5185, 0.4374], ["Si", 0.7667, 0.7083, 0.7698], ["Mg", 0.3106, 0.5614, 0.6224], ["O", 0.9741, 0.5171, 0.3764], ["O", 0.6339, 0.1359, 0.0617], ["O", 0.7729, 0.8536, 0.2878], ["Si", 0.3183, 0.67, 0.8404], ["O", 0.2229, 0.3429, 0.7807], ["N", 0.1797, 0.4934, 0.0954], ["O", 0.4242, 0.309, 0.4219], ["O", 0.5295, 0.3085, 0.2208], ["O", 0.7298, 0.4861, 0.298], ["Si", 0.3146, 0.0661, 0.5585]]}, "run_times": ["r²SCAN and HSE06 on the channel's crystal in our DFT code (4 atoms): 11 s on 16 vCPUs (Intel Xeon).", "melt, quench and vibrations of the glass with PET-MAD, 6 runs (126 atoms): 2,773 to 2,915 s each on 4 vCPUs (AMD EPYC).", "r²SCAN relaxation of the glass in our DFT code, 6 runs (126 atoms): 111 to 414 s each on 16 vCPUs (AMD EPYC).", "levels of the glass in our DFT code, once with HSE06 and twice with dielectric-dependent PBE0, 6 runs (126 atoms): 285 to 457 s each on 16 vCPUs (AMD EPYC).", "melt and quench of the insulator on the channel with PET-MAD, 10 runs (308 atoms): 1,350 to 2,013 s each on 16 vCPUs (AMD EPYC).", "r²SCAN relaxation of the stack in our DFT code, 10 runs (398 atoms): 383 to 1,468 s each on 16 vCPUs (Intel Xeon)."]}